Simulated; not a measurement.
{"formula": "Ti6AlSn", "space_group": "P-6m2", "property": "Mössbauer parameters", "of": {"nucleus": "119Sn"}, "method": {"name": "r²SCAN", "program": "dft", "known_error": "In our tests its isomer shifts missed 27 measured ones by 0.12 mm/s on average, and its splittings were typically a quarter off, and too large for tin(II)."}, "notes": ["The parameters are for atoms at rest. Velocities are for the γ ray of 23.87 keV. The splitting has the sign of eQVzz, for the excited level's tabulated quadrupole moment Q of −132 mb (Stone, IAEA, INDC(NDS)-0833, 2021).", "The isomer shift is against CaSnO₃ or SnO₂, from the density at the nucleus by a straight line that is fitted to the measured shifts of 27 sites. How well it ranks similar crystals hasn't been tested.", "Spin–orbit coupling is left out, which can move the gradients at and beside Sn. In our tests it moved some heavy elements' by next to nothing, and Bi's in Bi₂Se₃ by over half."], "structure": {"cell": {"a": 5.824, "c": 4.697}, "sites": [["Ti", "3j", 0.5003, 0.4997, 0], ["Ti", "3k", 0.8358, 0.1642, 0.5], ["Al", "1a", 0, 0, 0], ["Sn", "1d", "1/3", "2/3", 0.5]], "relaxed_in": "r²SCAN", "starting_structure": "a calculated one from the Open Quantum Materials Database"}, "values": {"sites": {"Sn": {"isomer_shift_mm_per_s": 1.49, "quadrupole_splitting_mm_per_s": 0.11, "Vzz_1e21_V_per_m2": -1.33, "asymmetry": 0, "Vzz_axis": "along c"}}}, "ground_state": {"method": "r²SCAN", "program": "dft", "energy_above_hull_meV_per_atom": 21, "magnetic_order": "none"}, "notes_on_the_results": {"notes": ["By Löwdin's projections, Sn's valence shell holds 1.35 s and 3.39 p electrons, of which the p orbital along the axis of Vzz holds 1.16 electrons, and the two across it 1.12 each on average. These counts move charge from anions to cations, so they compare only between sites with like neighbours, and to about 0.03 electron. In our tests an imbalance of under 0.2 electron followed the gradient poorly. In a few test crystals an s electron was worth about +3.6 mm/s of shift, and a p electron −0.4."]}, "run_times": {"this_property": ["r²SCAN single point with electric field gradients (8 atoms, 3,528 k-points): 15 s on 16 vCPUs (AMD EPYC).", "r²SCAN single point with electric field gradients (8 atoms, 1,694 k-points): 27 s on 4 vCPUs (AMD EPYC).", "r²SCAN single point (8 atoms, 1,100 k-points): 26 s on 4 vCPUs (AMD EPYC).", "Together these used 7.5 vCPU-minutes."]}}